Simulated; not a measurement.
{"material": "amorphous SiO₂/largely crystalline HfO₂ with an oxide layer of 75% U and 25% Al", "family": "dipole layers between amorphous silica and largely crystalline hafnia", "design": {"dopant": "U", "codopant": "Al", "share": 25}, "added_cations_1e14_per_cm2": {"Al": 1.81, "U": 5.44}, "method": "Learned potentials made this structure. NEP89 quenched the two films, and PET-MAD relaxed them, and then, with every mass set to 25 u, melted the middle of the stack at 5000 K, held it at 3200 K for 4.5 ps, cooled it to 1400 K in 9 ps and then to 100 K, and relaxed it. r²SCAN at 500 eV (PAW, Γ point, dipole correction) then relaxed it for up to 12 steps, towards 0.12 eV/Å. Atoms tagged 0 stayed where the potentials put them, and those tagged 2 moved as one body. The undoped stacks' and crystalline oxides' values were calculated beforehand in the DFT code, with the same PAW files. A threshold shift is the vacuum step of a blank, which is the same stack with a layer of HfO₂, less this stack's.", "check_against_measurements": "This method missed its check: for six elements, differences between mean shifts were 0.32 V off, where 0.25 was allowed and predicting no change gives 0.44. That supports a large change's direction, and not its size. The other quantities are unchecked. Measured with Al alone, in other stacks: +40 mV for each 10¹⁴/cm² (Suarez-Segovia et al., IEEE Electron Device Letters), and +0.12 V for 0.56 nm of its oxide (Zheng et al., IEEE Transactions on Electron Devices, 2022). No measured shift was compared for U.", "limits": "There is no silicon channel, gate metal or fixed charge, and the layer was put at the interface by hand. The potentials have no explicit long-range electrostatics. PET-MAD's energies favour large dipoles more than r²SCAN's do, so it probably exaggerates differences between layers. The slab's free faces can set its gap. The melt's height is fixed by an assumed volume for each oxide, which the added thickness mostly repeats.", "note": "This is one small glass. Its step scatters from glass to glass by 0.6 to 1.2 V, depending on the layer, so only the mean of many is a prediction. A state's shares are as the DFT code divides it among the atoms, and another division would give other shares.", "zero_of_the_shifts": "The blank only adds HfO₂ to HfO₂, which should shift nothing, yet its vacuum step lies 0.26 ± 0.05 V from that of the stack with no layer, for an unknown cause. So the zero of these shifts is unsure by about that much, and those from the blank were mostly more negative than the measured ones. This layer's mean shift is negative from the blank and positive from the stack with no layer, so the calculation doesn't show which way it moves a threshold.", "threshold_shift_of_all_cells_V": {"mean": -0.113, "standard_error": 0.063, "cells": 118, "mean_from_the_stack_with_no_layer": 0.161}, "r2SCAN": {"vacuum_step_hafnia_less_silica_eV": -1.978, "slab_gap_eV": 1.109, "highest_filled_state_shares": {"O": 0.95, "Si": 0.05, "Hf": 0.0, "U": 0.0, "Al": 0.0}, "lowest_empty_state_shares": {"O": 0.12, "Si": 0.0, "Hf": 0.01, "U": 0.87, "Al": 0.0}, "threshold_shift_V": -0.408, "largest_force_left_eV_per_angstrom": 0.285, "dopants": {"Al": {"effective_coordination_number": 3.89, "oxygen_bond_angstrom": 1.784, "share_of_its_oxygens_on_Si": 0.25, "share_of_its_oxygens_on_Hf": 1.0}, "U": {"effective_coordination_number": 4.22, "oxygen_bond_angstrom": 1.99, "share_of_its_oxygens_on_Si": 0.08, "share_of_its_oxygens_on_Hf": 0.65}}, "Si_O_Si_bridges": 45, "oxygens_on_one_Si": 7, "O_O_bonds": 0}, "structure_from_the_learned_potentials": {"cell_angstrom": [10.5, 10.5, 30.0], "elements": "O Si Si Si O O O Si O O O Si Si O Si O Si Si Si O Si O O Si O O O Si Si O O O O O Si O O Si O O Si O O O O Si O O Si O O O O Si O Si O O O Si Si O O Si O O O O O O O O Hf O O Hf O O O O Hf O O Hf Hf O Hf O O O Hf O Hf O O O O O Hf O Hf O O O Hf O O Hf O O Hf Hf O O Hf O O O O Hf Hf O O O O Hf O Hf O O Hf O O O Hf O O O Hf O Hf O O Hf U O O O O U O Al O O U O O U O O O O Al U O O U O O O O O O", "tags": "11100011111001000110111001011001110001011000001100101011000001110010000121212211121221122211111221212111221211112122221122111122221211222222112111111111111111111111111111111", "positions_angstrom": [[3.645, 3.418, 12.206], [4.331, 4.588, 11.288], [6.695, 6.963, 9.11], [1.159, 3.825, 5.966], [6.919, 7.622, 5.982], [6.469, 1.469, 6.203], [10.177, 3.997, 9.825], [9.539, 2.643, 10.7], [10.357, 0.315, 13.463], [4.002, 8.963, 10.986], [1.62, 8.395, 13.786], [8.874, 3.632, 6.291], [10.361, 4.846, 8.467], [5.016, 1.192, 12.777], [3.841, 4.795, 5.77], [1.033, 4.197, 7.553], [7.846, 0.888, 6.88], [7.181, 1.237, 9.899], [4.306, 10.294, 10.07], [4.77, 3.497, 5.371], [7.172, 4.24, 10.511], [9.954, 1.546, 9.494], [6.094, 5.488, 14.07], [8.081, 8.376, 6.866], [1.217, 0.791, 8.203], [8.441, 3.882, 11.488], [1.856, 8.238, 7.384], [4.73, 7.584, 11.459], [0.288, 0.166, 9.367], [8.982, 2.022, 6.585], [10.392, 9.069, 8.835], [5.937, 4.588, 11.503], [6.002, 7.504, 10.459], [0.421, 7.614, 11.229], [2.26, 1.358, 7.1], [3.602, 4.779, 7.369], [3.718, 9.927, 8.593], [5.834, 1.128, 14.2], [2.317, 4.683, 5.177], [6.831, 2.843, 9.781], [3.636, 1.771, 12.164], [7.567, 8.204, 8.425], [1.594, 2.268, 5.951], [10.159, 4.002, 5.34], [4.715, 6.122, 5.448], [6.066, 3.047, 6.254], [3.878, 6.155, 11.424], [5.866, 0.275, 10.097], [0.318, 7.854, 7.859], [0.245, 6.421, 8.633], [0.766, 10.455, 10.983], [8.157, 9.908, 6.324], [2.282, 1.224, 12.965], [4.162, 3.597, 8.311], [0.164, 2.425, 11.878], [5.221, 6.807, 14.335], [7.372, 3.883, 5.73], [3.384, 2.216, 7.912], [7.768, 0.681, 8.466], [3.17, 9.232, 7.217], [5.41, 7.195, 6.458], [3.998, 4.074, 9.804], [7.408, 5.555, 9.56], [0.751, 0.99, 12.311], [5.585, 6.609, 7.973], [2.811, 0.039, 6.324], [3.506, 1.087, 10.689], [9.612, 7.793, 6.738], [8.996, 4.578, 7.614], [4.389, 8.449, 6.526], [5.712, 3.369, 7.826], [5.999, 2.279, 17.332], [4.153, 0.068, 24.394], [8.672, 9.244, 16.673], [5.625, 0.07, 23.009], [5.026, 1.046, 18.558], [2.86, 8.826, 24.766], [8.145, 7.068, 22.815], [5.336, 9.574, 17.614], [4.386, 4.766, 17.745], [9.082, 0.286, 15.203], [8.148, 3.569, 22.816], [6.631, 7.005, 18.466], [4.153, 3.569, 24.397], [6.737, 5.322, 23.3], [3.346, 0.941, 17.499], [8.047, 7.148, 16.984], [5.62, 7.07, 23.007], [0.054, 1.819, 24.817], [0.053, 8.82, 24.819], [5.794, 8.72, 19.386], [0.689, 8.275, 16.778], [8.266, 10.496, 20.642], [8.293, 6.734, 12.372], [1.511, 5.289, 21.224], [2.9, 0.07, 22.808], [5.301, 8.818, 24.822], [9.21, 5.771, 20.536], [9.405, 3.569, 24.397], [1.482, 5.812, 16.424], [1.486, 5.324, 23.295], [7.544, 1.901, 21.159], [9.431, 7.376, 18.428], [4.798, 0.259, 15.133], [1.49, 1.821, 23.294], [0.369, 7.072, 23.004], [5.133, 7.772, 13.012], [6.74, 1.819, 23.302], [4.375, 10.001, 20.055], [9.121, 8.788, 14.078], [7.958, 3.327, 17.421], [5.492, 5.427, 19.392], [5.625, 3.57, 23.01], [3.934, 4.991, 20.544], [1.489, 8.822, 23.292], [0.374, 0.071, 23.003], [0.052, 5.321, 24.819], [5.298, 5.32, 24.823], [6.709, 5.329, 21.166], [8.068, 3.838, 20.677], [9.403, 7.07, 24.396], [8.151, 0.063, 22.816], [1.571, 1.806, 21.203], [8.274, 6.604, 15.142], [1.986, 8.757, 21.215], [2.694, 6.893, 20.69], [2.898, 3.572, 22.812], [9.408, 0.067, 24.396], [8.111, 5.322, 24.77], [8.114, 1.822, 24.771], [2.589, 0.6, 15.806], [2.858, 5.325, 24.766], [3.35, 2.746, 15.551], [3.859, 2.044, 19.933], [6.738, 8.82, 23.3], [2.893, 7.079, 22.81], [0.372, 3.572, 23.004], [2.861, 1.822, 24.765], [4.15, 7.071, 24.395], [5.302, 1.819, 24.822], [2.577, 3.503, 20.565], [9.522, 8.849, 20.68], [8.111, 8.819, 24.773], [2.606, 0.116, 20.624], [1.734, 7.119, 15.171], [8.262, 1.356, 11.097], [6.798, 0.066, 19.34], [5.762, 7.787, 15.541], [1.446, 4.025, 18.938], [0.05, 5.456, 18.779], [8.726, 3.838, 14.578], [4.826, 9.194, 16.006], [3.74, 6.244, 14.788], [6.785, 3.865, 19.125], [10.1, 8.228, 12.656], [4.45, 7.286, 19.807], [9.026, 5.211, 17.293], [8.369, 5.294, 13.588], [1.561, 10.094, 18.99], [5.898, 2.702, 14.633], [0.064, 6.403, 13.809], [8.71, 1.792, 16.418], [8.616, 7.4, 21.062], [10.421, 9.508, 18.036], [9.303, 3.51, 19.102], [0.613, 0.363, 16.169], [4.908, 3.841, 16.029], [7.301, 0.482, 14.27], [7.07, 8.59, 21.066], [3.068, 9.084, 15.864], [9.502, 0.418, 19.056], [6.656, 4.652, 16.5], [1.45, 6.865, 19.102]]}, "structure_after_r2SCAN": {"cell_angstrom": [10.5, 10.5, 30.0], "elements": "O Si Si Si O O O Si O O O Si Si O Si O Si Si Si O Si O O Si O O O Si Si O O O O O Si O O Si O O Si O O O O Si O O Si O O O O Si O Si O O O Si Si O O Si O O O O O O O O Hf O O Hf O O O O Hf O O Hf Hf O Hf O O O Hf O Hf O O O O O Hf O Hf O O O Hf O O Hf O O Hf Hf O O Hf O O O O Hf Hf O O O O Hf O Hf O O Hf O O O Hf O O O Hf O Hf O O Hf U O O O O U O Al O O U O O U O O O O Al U O O U O O O O O O", "tags": "11100011111001000110111001011001110001011000001100101011000001110010000121212211121221122211111221212111221211112122221122111122221211222222112111111111111111111111111111111", "positions_angstrom": [[3.643, 3.418, 12.189], [4.305, 4.601, 11.263], [6.702, 6.956, 9.1], [1.159, 3.825, 5.966], [6.919, 7.622, 5.982], [6.469, 1.469, 6.203], [10.164, 4.006, 9.821], [9.528, 2.642, 10.662], [10.456, 0.617, 13.555], [4.035, 8.988, 11.011], [2.0, 8.435, 13.634], [8.874, 3.632, 6.291], [10.361, 4.846, 8.467], [5.061, 1.161, 12.638], [3.841, 4.795, 5.77], [1.033, 4.197, 7.553], [7.846, 0.888, 6.88], [7.191, 1.238, 9.893], [4.33, 10.295, 10.05], [4.77, 3.497, 5.371], [7.159, 4.242, 10.517], [9.956, 1.541, 9.476], [6.9, 5.739, 13.594], [8.081, 8.376, 6.866], [1.217, 0.791, 8.203], [8.442, 3.854, 11.474], [1.856, 8.238, 7.384], [4.754, 7.595, 11.456], [0.283, 0.167, 9.349], [8.982, 2.022, 6.585], [10.392, 9.069, 8.835], [5.896, 4.562, 11.463], [6.017, 7.497, 10.457], [1.242, 7.503, 11.016], [2.26, 1.358, 7.1], [3.602, 4.779, 7.369], [3.718, 9.927, 8.593], [5.943, 1.056, 14.009], [2.317, 4.683, 5.177], [6.844, 2.842, 9.776], [3.675, 1.78, 12.081], [7.567, 8.204, 8.425], [1.594, 2.268, 5.951], [10.159, 4.002, 5.34], [4.715, 6.122, 5.448], [6.066, 3.047, 6.254], [3.882, 6.175, 11.444], [5.889, 0.261, 10.089], [0.318, 7.854, 7.859], [0.245, 6.421, 8.633], [0.73, 10.45, 11.012], [8.157, 9.908, 6.324], [2.346, 1.217, 12.885], [4.162, 3.597, 8.311], [0.22, 2.495, 11.796], [5.748, 6.685, 14.141], [7.372, 3.883, 5.73], [3.384, 2.216, 7.912], [7.768, 0.681, 8.466], [3.17, 9.232, 7.217], [5.41, 7.195, 6.458], [3.946, 4.089, 9.792], [7.416, 5.556, 9.574], [0.796, 1.084, 12.298], [5.585, 6.609, 7.973], [2.811, 0.039, 6.324], [3.52, 1.11, 10.608], [9.612, 7.793, 6.738], [8.996, 4.578, 7.614], [4.389, 8.449, 6.526], [5.712, 3.369, 7.826], [6.094, 2.194, 17.058], [4.258, -0.124, 24.135], [8.866, 9.083, 16.377], [5.731, -0.123, 22.75], [5.262, 0.912, 18.379], [2.966, 8.634, 24.507], [8.251, 6.875, 22.556], [5.64, 9.445, 17.377], [4.484, 4.519, 17.624], [9.162, 0.188, 15.012], [8.254, 3.376, 22.557], [6.754, 6.815, 18.24], [4.258, 3.377, 24.138], [6.843, 5.129, 23.042], [3.558, 0.662, 17.378], [8.182, 7.041, 16.674], [5.726, 6.878, 22.748], [0.159, 1.626, 24.558], [0.159, 8.628, 24.56], [5.939, 8.537, 19.135], [0.94, 7.953, 16.437], [8.472, 10.294, 20.391], [9.083, 6.571, 12.041], [1.587, 5.102, 20.93], [3.005, -0.122, 22.549], [5.406, 8.625, 24.563], [9.318, 5.615, 20.301], [9.51, 3.376, 24.138], [2.056, 5.597, 16.032], [1.592, 5.131, 23.036], [7.746, 1.72, 20.866], [9.513, 7.296, 18.205], [4.967, 0.111, 14.943], [1.596, 1.629, 23.035], [0.474, 6.88, 22.745], [5.202, 7.757, 13.009], [6.846, 1.627, 23.043], [4.536, 9.86, 19.806], [9.606, 8.774, 13.565], [8.079, 3.286, 17.076], [5.629, 5.284, 19.178], [5.73, 3.378, 22.751], [4.051, 4.873, 20.356], [1.595, 8.629, 23.034], [0.48, -0.122, 22.744], [0.157, 5.128, 24.561], [5.404, 5.128, 24.564], [6.818, 5.104, 20.919], [8.191, 3.647, 20.416], [9.508, 6.877, 24.138], [8.256, -0.129, 22.557], [1.734, 1.62, 20.918], [8.958, 6.567, 14.972], [2.134, 8.57, 20.968], [2.81, 6.71, 20.433], [3.003, 3.379, 22.554], [9.513, -0.125, 24.137], [8.217, 5.129, 24.511], [8.219, 1.629, 24.512], [2.826, 0.423, 15.683], [2.963, 5.133, 24.507], [3.438, 2.482, 15.421], [4.1, 1.963, 19.695], [6.844, 8.627, 23.041], [2.999, 6.886, 22.552], [0.478, 3.379, 22.745], [2.967, 1.63, 24.506], [4.255, 6.879, 24.136], [5.407, 1.627, 24.564], [2.748, 3.325, 20.309], [9.712, 8.673, 20.622], [8.217, 8.626, 24.514], [2.743, -0.103, 20.354], [2.226, 7.014, 14.92], [8.283, 1.37, 11.085], [6.96, -0.099, 19.149], [6.276, 7.68, 15.371], [1.606, 3.863, 18.671], [0.159, 5.251, 18.625], [9.002, 3.855, 14.585], [5.179, 9.04, 15.776], [4.446, 5.841, 14.691], [6.965, 3.732, 18.825], [10.702, 8.124, 12.282], [4.547, 7.132, 19.529], [9.141, 5.115, 17.103], [8.997, 5.243, 13.414], [1.776, 9.791, 18.711], [6.003, 2.635, 14.44], [0.697, 6.29, 13.57], [8.83, 1.672, 16.237], [8.758, 7.244, 20.845], [10.648, 9.212, 17.728], [9.498, 3.399, 18.852], [0.857, 0.089, 16.107], [4.952, 3.714, 15.852], [7.4, 0.379, 14.058], [7.218, 8.39, 20.791], [3.436, 8.78, 15.72], [9.693, 0.099, 18.78], [6.714, 4.614, 16.179], [1.517, 6.711, 18.848]]}, "run_times": ["melt and quench of 2 cells with the learned potential PET-MAD, 64 runs (173 atoms): 2,999 to 6,741 s each on 4 vCPUs (AMD EPYC, Intel Xeon).", "r²SCAN relaxation, 126 runs (173 atoms): 633 to 6,068 s each on 16 vCPUs (AMD EPYC, Intel Xeon).", "HSE06 single point, 4 runs (173 atoms): 687 to 966 s each on 16 vCPUs (AMD EPYC, Intel Xeon)."]}